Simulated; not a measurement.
{"material": "amorphous Zr₅₂Pb₄₈ oxide", "family": "optical oxide films and glasses", "design": {"base": "Zr", "second": "Pb", "second_percent": 48, "third": null, "third_percent": 0, "fourth": null, "fourth_percent": 0}, "nominal_atomic_percent": {"O": 60.32, "Pb": 19.05, "Zr": 20.63}, "method": "One cell of this glass, which learned potentials quenched from the melt and DFT then relaxed. One cell's values scatter about the glass's. Springs kept the hot anions from pairing. So fast a quench leaves more disorder than a real glass has, and the composition may really crystallise or unmix. VASP then calculated the cells in r²SCAN+rVV10 at one k-point, without spin. A cell counts as relaxed if no force is over 0.15 eV/Å. A learned potential proposes how the ions follow a strain or a field, and directions in which it slides are pinned. That can leave one cell's modulus a fifth too high. The moduli are Voigt's averages, an upper bound. Neighbours are counted within 1.32 times the cation's usual distance to its three nearest anions, and their means are over the cations. The mean bond length averages each kind of bond's median. The formation energy is from the elements' crystals and molecules, whose runs had their own cutoff and k-meshes, with no correction. The electrons' responses are plain r²SCAN's. The spectrum is of independent electrons on a finer mesh, with the empty bands raised by HSE06's shift. Tauc's line is fitted where α is 30,000 to 200,000 per cm, and no gap is given where it ends well below the cells' lowest transitions. The index is at 633 nm, from ε∞ in a finite field, with that spectrum's dispersion.", "check_against_measurements": {"summary": "Against measurements on dense films and bulk glasses of oxides and oxynitrides, this method's mean error, and its root-mean-square error in a change, were: density 1% low and 5% (45 cases); Young's modulus 18% low and 21% (29 cases); index 1% high and 3% (34 cases); dielectric constant κ 3% low and 37% (76 cases); Tauc gap 13% low and 23% (31 cases, and 1 with no value). Over amorphous materials of all sorts, they were 1% high and 2% for 50 bond lengths, and 1% high and 13% for 53 coordination numbers. No formation energy or thermal conductivity was compared.", "properties": {"density": {"bar": "met", "least_change_taken_as_resolved": "12%"}, "Young's modulus": {"bar": "missed, with an error in a change of 21% (23% among films), against a bar of 11% and 64% for predicting no change", "least_change_taken_as_resolved": "26%"}, "refractive index": {"bar": "missed, with an error in a change of 4.1% among films, against a bar of 3.5% and 19% for predicting no change", "least_change_taken_as_resolved": "7%"}, "dielectric constant κ": {"bar": "missed, with an error in a change of 37% (45% among films), against a bar of 15% and 90% for predicting no change", "least_change_taken_as_resolved": "57%"}, "Tauc gap": {"bar": "missed, with an error in a change of 23%, against a bar of 9% and 39% for predicting no change", "least_change_taken_as_resolved": "26%"}, "mean bond length": {"bar": "missed, with an error in a change of 2.7% among films, against a bar of 2% and 22% for predicting no change", "least_change_taken_as_resolved": "4%"}, "mean coordination number": {"bar": "missed, with an error in a change of 13% (15% among films), against a bar of 10% and 69% for predicting no change", "least_change_taken_as_resolved": "17%"}}}, "known_limit": "In the comparison with measurements, five of nine films with much La or Zr had a calculated κ of 1.6 to 1.8 times the measured one, though two of LaLuO₃ had a third too little. So a rise in κ that comes from adding either may not be real.", "atoms_in_the_cell": {"O": 61, "Pb": 19, "Zr": 21}, "density_g_per_cm3": 6.652, "youngs_modulus_gpa": 50.271, "mean_coordination": 5.25, "mean_bond_length_angstrom": 2.23, "formation_energy_ev_per_atom": -2.689, "bulk_modulus_gpa": 45.129, "shear_modulus_gpa": 19.124, "failures": [], "structure_from_the_learned_potential": {"cubic_cell_side_angstrom": 12.014, "positions_angstrom": {"O": [[8.482, 7.503, 6.377], [2.242, 7.326, 2.061], [3.517, 7.633, 5.731], [2.613, 4.754, 0.48], [7.559, 7.991, 3.198], [9.414, 8.636, 9.33], [11.121, 11.516, 2.714], [0.476, 10.326, 5.301], [11.09, 0.909, 4.956], [8.733, 7.585, 0.844], [1.424, 0.35, 3.538], [11.256, 11.509, 11.273], [1.926, 10.573, 10.544], [2.391, 5.106, 4.714], [1.431, 10.366, 1.257], [0.481, 5.525, 2.645], [0.768, 4.526, 7.626], [3.68, 7.339, 8.925], [6.763, 10.871, 7.862], [10.118, 5.949, 8.641], [11.538, 8.744, 2.654], [7.514, 7.135, 10.394], [11.251, 1.482, 7.692], [6.078, 3.829, 0.66], [6.2, 6.567, 5.269], [1.448, 2.897, 2.91], [1.16, 1.06, 10.126], [0.03, 11.085, 8.466], [2.636, 9.648, 3.64], [8.625, 10.871, 2.471], [10.841, 3.443, 3.521], [8.561, 0.994, 0.078], [4.556, 5.158, 10.276], [1.918, 0.491, 6.893], [9.184, 11.983, 9.205], [9.934, 6.814, 3.691], [5.169, 3.894, 4.731], [4.371, 5.663, 2.951], [7.417, 5.184, 2.773], [9.922, 11.106, 6.463], [7.166, 5.209, 8.253], [7.76, 0.122, 5.136], [9.372, 3.793, 1.053], [8.651, 4.414, 4.927], [4.246, 5.089, 7.122], [7.092, 10.176, 11.022], [7.026, 2.467, 3.157], [0.935, 6.125, 10.412], [6.265, 7.764, 8.055], [0.79, 7.668, 7.753], [2.846, 0.804, 0.795], [9.507, 1.37, 2.822], [9.746, 9.832, 0.489], [8.14, 1.937, 7.536], [10.491, 2.666, 10.124], [4.313, 0.642, 3.839], [2.959, 10.043, 7.787], [11.716, 1.348, 1.002], [9.595, 9.587, 4.396], [3.894, 3.156, 2.177], [4.184, 0.092, 9.308]], "Pb": [[4.132, 3.28, 11.557], [6.715, 6.866, 1.344], [2.975, 6.601, 11.201], [5.265, 9.963, 9.323], [11.382, 5.265, 4.585], [3.358, 9.222, 1.582], [10.498, 8.797, 6.221], [0.088, 7.125, 1.18], [3.316, 11.215, 5.385], [10.007, 3.338, 7.835], [1.627, 7.578, 4.29], [6.481, 8.725, 6.069], [11.466, 3.467, 0.037], [2.429, 3.573, 6.586], [11.831, 9.492, 10.037], [7.933, 3.396, 11.459], [6.515, 0.278, 3.124], [6.898, 3.576, 6.404], [7.256, 0.303, 10.409]], "Zr": [[5.677, 3.959, 2.726], [1.268, 11.936, 11.902], [8.261, 11.991, 7.293], [8.134, 6.402, 4.45], [8.32, 6.962, 8.541], [11.73, 1.641, 3.126], [2.368, 11.789, 8.884], [5.278, 5.972, 8.611], [2.926, 1.433, 2.644], [2.423, 4.793, 2.485], [8.501, 8.783, 11.12], [2.696, 8.155, 7.491], [9.357, 8.841, 2.456], [12.001, 11.946, 6.541], [0.1, 6.023, 8.673], [0.667, 10.368, 3.219], [11.05, 0.782, 9.592], [9.885, 11.859, 1.0], [4.393, 5.729, 5.066], [9.519, 11.618, 4.291], [8.875, 3.37, 2.99]]}}, "structure_relaxed_by_dft": {"cubic_cell_side_angstrom": 11.946, "positions_angstrom": {"O": [[8.417, 7.462, 6.343], [2.22, 7.225, 2.034], [3.493, 7.606, 5.698], [2.544, 4.69, 0.435], [7.486, 7.949, 3.175], [9.355, 8.584, 9.251], [11.073, 11.466, 2.697], [0.493, 10.245, 5.287], [11.041, 0.902, 4.944], [8.712, 7.51, 0.826], [1.437, 0.336, 3.535], [11.2, 11.472, 11.234], [1.958, 10.533, 10.51], [2.33, 5.172, 4.647], [1.416, 10.275, 1.223], [0.42, 5.459, 2.577], [0.759, 4.5, 7.564], [3.606, 7.26, 8.87], [6.718, 10.724, 7.796], [10.044, 5.88, 8.618], [11.459, 8.699, 2.621], [7.455, 7.092, 10.338], [11.213, 1.485, 7.647], [6.061, 3.719, 0.635], [6.151, 6.514, 5.265], [1.469, 2.901, 2.994], [1.184, 1.092, 10.096], [0.057, 11.036, 8.447], [2.65, 9.582, 3.594], [8.569, 10.828, 2.464], [10.773, 3.423, 3.538], [8.497, 1.043, 0.082], [4.546, 5.105, 10.227], [1.954, 0.504, 6.862], [9.118, 11.925, 9.18], [9.863, 6.799, 3.666], [5.03, 3.833, 4.668], [4.368, 5.656, 2.905], [7.37, 5.149, 2.738], [9.877, 11.046, 6.451], [7.101, 5.156, 8.168], [7.708, 0.121, 5.119], [9.349, 3.814, 1.037], [8.589, 4.398, 4.903], [4.179, 5.005, 7.053], [7.045, 10.122, 10.95], [6.989, 2.458, 3.195], [0.928, 6.063, 10.379], [6.19, 7.721, 8.016], [0.747, 7.647, 7.735], [2.876, 0.78, 0.836], [9.464, 1.369, 2.784], [9.681, 9.79, 0.483], [8.084, 1.924, 7.497], [10.442, 2.684, 10.065], [4.314, 0.68, 3.903], [2.976, 9.999, 7.786], [11.696, 1.383, 1.005], [9.544, 9.531, 4.386], [3.865, 3.149, 2.098], [4.222, 0.131, 9.3]], "Pb": [[4.091, 3.182, 11.466], [6.66, 6.819, 1.292], [2.986, 6.555, 11.156], [5.247, 9.821, 9.32], [11.317, 5.259, 4.583], [3.361, 9.142, 1.526], [10.465, 8.724, 6.219], [0.039, 7.075, 1.113], [3.355, 11.115, 5.377], [9.952, 3.353, 7.717], [1.584, 7.526, 4.267], [6.418, 8.729, 6.026], [11.462, 3.526, 0.029], [2.365, 3.513, 6.446], [11.818, 9.443, 10.038], [7.939, 3.441, 11.327], [6.499, 0.266, 3.099], [6.811, 3.498, 6.326], [7.157, 0.341, 10.372]], "Zr": [[5.639, 3.93, 2.686], [1.279, 11.911, 11.866], [8.204, 11.901, 7.275], [8.066, 6.374, 4.44], [8.253, 6.907, 8.479], [11.684, 1.645, 3.123], [2.408, 11.763, 8.86], [5.211, 5.899, 8.533], [2.943, 1.44, 2.687], [2.39, 4.795, 2.435], [8.473, 8.738, 11.046], [2.651, 8.126, 7.446], [9.303, 8.779, 2.448], [0.019, 11.869, 6.52], [0.091, 5.976, 8.643], [0.687, 10.295, 3.186], [10.986, 0.803, 9.545], [9.82, 11.828, 1.0], [4.351, 5.708, 5.013], [9.478, 11.553, 4.287], [8.826, 3.366, 2.953]]}}, "run_times": ["melt and quench on the learned potential PET-MAD-S 1.6 (with VASP's single points, to correct its pressure), 6 runs (98 to 101 atoms): 6,055 to 10,323 s each on 4 vCPUs (AMD EPYC).", "r²SCAN+rVV10 relaxation in VASP, 6 runs (98 to 101 atoms): 466 to 2,750 s each on 16 vCPUs (AMD EPYC, Intel Xeon).", "r²SCAN response to a field in VASP, 4 runs (98 to 101 atoms): 2,060 to 5,992 s each on 16 vCPUs (AMD EPYC, Intel Xeon).", "r²SCAN response to a field in VASP (again, by damped steps, as the Born charges had missed their sum rule), 3 runs (98 to 101 atoms): 5,328 to 7,805 s each on 16 vCPUs (AMD EPYC).", "r²SCAN+rVV10 force constants in VASP, 3 runs (98 to 101 atoms): 694 to 845 s each on 16 vCPUs (AMD EPYC, Intel Xeon).", "r²SCAN+rVV10 elastic constants in VASP, 6 runs (98 to 101 atoms): 989 to 2,576 s each on 16 vCPUs (AMD EPYC, Intel Xeon).", "HSE06 levels in VASP, 4 runs (98 to 101 atoms): 377 to 526 s each on 16 vCPUs (AMD EPYC, Intel Xeon).", "r²SCAN optical spectrum in VASP, 4 runs (98 to 101 atoms): 713 to 1,799 s each on 16 vCPUs (AMD EPYC, Intel Xeon).", "r²SCAN response to a field in VASP (again, by damped steps, as the Born charges had missed their sum rule), with no result: 3,591 s on 16 vCPUs (Intel Xeon)."]}